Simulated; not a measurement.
{"formula": "Sr(NO3)2", "space_group": "Fdd2", "property": "phonon spectrum", "method": {"name": "harmonic phonons by finite displacements in r²SCAN", "program": "Our DFT code for the forces and phonopy 4.13 for the interpolation, with our own scripts for the force constants and sums", "known_error": "In our tests of r²SCAN, 11 of 136 crystals with a measured structure had an imaginary mode, and in 7 crystals whose lowest mode was at 20i to 73i cm⁻¹, VASP's lay within 9 cm⁻¹ of it."}, "notes": ["The force constants are from frozen waves at 5 distinct wavevectors, on a superlattice that is at least 13 Å across.", "The LO–TO splitting is from Born charges and ε∞ found by perturbation theory in our DFT code with r²SCAN.", "The optical frequencies at Γ are without the shift of the longitudinal modes.", "The zone's boundary is listed only where a wave doubles the cell.", "The dispersion's lines are in the reciprocal axes of the conventional cell, and run from Γ up to the wave that doubles the primitive cell. A point with * is interpolated, which is least sure for the lowest branches, and can make a real mode imaginary. At ζ = 0 the longitudinal modes have their shift for that direction. A mode with * that lies below the lowest calculated one may be the interpolation's own error.", "A negative frequency is an imaginary one.", "Wavevectors q are in the reciprocal axes of the conventional cell.", "The remaining notes are on the crystal's structure and ground state.", "The gap in r²SCAN is typically 20 to 30% too narrow, by our tests."], "caution": "Some of these results are doubtful; see the notes after them.", "structure": {"cell": {"a": 11.276, "b": 12.289, "c": 6.965}, "sites": [["Sr", "8a", 0, 0, 0], ["N", "16b", 0.0265, 0.215, 0.6307], ["O", "16b", 0.0186, 0.3642, 0.2162], ["O", "16b", 0.0352, 0.1994, 0.1182], ["O", "16b", 0.1235, 0.4601, 0.8096]], "relaxed_in": "r²SCAN", "starting_structure": "a calculated one from the Alexandria database"}, "values": {"has_imaginary_modes": true, "most_imaginary_frequency_cm-1": -18, "most_imaginary_at": "q = (0, 0, 1)", "highest_frequency_cm-1": 1547, "optical_frequencies_at_gamma_cm-1": [39, 47, 69, 70, 72, 78, 80, 98, 104, 107, 126, 127, 136, 138, 138, 140, 148, 151, 155, 160, 168, 181, 182, 193, 206, 213, 222, 711, 712, 719, 722, 753, 754, 754, 756, 810, 812, 816, 818, 1104, 1106, 1110, 1111, 1351, 1364, 1375, 1414, 1462, 1470, 1470, 1477], "highest_longitudinal_frequency_at_gamma_cm-1": 1547, "frequencies_at_zone_boundary_cm-1": {"q = (0, 0, 1)": [-18, -18, 46, 46, 63, 63, 82, 82, 106, 106, 113, 113, 124, 124, 131, 131, 150, 150, 154, 154, 158, 158, 179, 179, 184, 184, 193, 193, 218, 218, 716, 716, 717, 717, 752, 752, 755, 755, 811, 811, 818, 818, 1107, 1107, 1108, 1108, 1356, 1356, 1392, 1392, 1448, 1448, 1526, 1526], "q = (1, 0, 0)": [3, 3, 47, 47, 63, 63, 68, 68, 92, 92, 101, 101, 113, 113, 132, 132, 147, 147, 147, 147, 172, 172, 178, 178, 185, 185, 198, 198, 214, 214, 713, 713, 719, 719, 752, 752, 756, 756, 811, 811, 818, 818, 1105, 1105, 1110, 1110, 1357, 1357, 1393, 1393, 1457, 1457, 1526, 1526], "q = (1/2, 1/2, 1/2)": [25, 36, 44, 51, 59, 65, 70, 86, 88, 99, 107, 111, 114, 117, 122, 125, 130, 136, 146, 149, 154, 167, 174, 180, 185, 194, 202, 205, 211, 216, 712, 716, 717, 719, 753, 754, 755, 755, 814, 814, 815, 816, 1105, 1107, 1108, 1110, 1356, 1378, 1386, 1398, 1461, 1469, 1485, 1519], "q = (0, 1, 0)": [31, 31, 46, 46, 59, 59, 76, 76, 107, 107, 116, 116, 122, 122, 125, 125, 138, 138, 146, 146, 158, 158, 168, 168, 186, 186, 196, 196, 218, 218, 715, 715, 717, 717, 754, 754, 755, 755, 811, 811, 817, 817, 1107, 1107, 1108, 1108, 1358, 1358, 1431, 1431, 1468, 1468, 1480, 1480]}, "dispersion_cm-1": {"(ζ, 0, 0)": {"ζ = 0": [0, 0, 0, 47, 64, 69, 70, 72, 78, 80, 99, 104, 107, 126, 127, 136, 138, 138, 140, 148, 154, 160, 168, 181, 181, 182, 193, 213, 222, 235, 711, 712, 719, 722, 753, 754, 754, 755, 810, 812, 817, 818, 1105, 1106, 1110, 1111, 1351, 1364, 1375, 1419, 1470, 1470, 1477, 1547], "ζ = 1/2*": [18, 29, 38, 41, 57, 63, 64, 71, 88, 96, 96, 104, 105, 114, 128, 132, 142, 144, 146, 148, 156, 168, 178, 182, 183, 184, 191, 205, 220, 226, 712, 713, 719, 721, 752, 753, 755, 756, 810, 812, 818, 818, 1104, 1105, 1111, 1111, 1353, 1361, 1382, 1410, 1455, 1467, 1502, 1541], "ζ = 5/6*": [-12, 23, 44, 47, 58, 64, 67, 72, 93, 95, 100, 101, 106, 118, 128, 134, 142, 145, 148, 149, 169, 170, 180, 180, 184, 185, 195, 199, 215, 217, 713, 713, 719, 719, 751, 752, 755, 756, 811, 811, 818, 818, 1105, 1106, 1110, 1111, 1355, 1358, 1389, 1398, 1455, 1461, 1519, 1532], "ζ = 1": [3, 3, 47, 47, 63, 63, 68, 68, 92, 92, 101, 101, 113, 113, 132, 132, 147, 147, 147, 147, 172, 172, 178, 178, 185, 185, 198, 198, 214, 214, 713, 713, 719, 719, 752, 752, 756, 756, 811, 811, 818, 818, 1105, 1105, 1110, 1110, 1357, 1357, 1393, 1393, 1457, 1457, 1526, 1526]}, "(0, ζ, 0)": {"ζ = 0": [0, 0, 0, 39, 52, 69, 70, 72, 78, 81, 98, 104, 107, 126, 127, 136, 138, 140, 148, 151, 155, 160, 168, 170, 181, 187, 193, 206, 213, 245, 711, 712, 719, 722, 753, 754, 754, 755, 810, 812, 816, 818, 1104, 1106, 1110, 1111, 1351, 1375, 1414, 1454, 1462, 1470, 1470, 1488], "ζ = 1/12*": [-6, 5, 12, 40, 52, 67, 69, 73, 79, 81, 97, 103, 108, 126, 127, 136, 137, 141, 148, 151, 155, 160, 167, 170, 180, 187, 193, 206, 213, 244, 711, 712, 719, 722, 753, 754, 755, 756, 810, 812, 816, 818, 1104, 1106, 1110, 1111, 1351, 1375, 1414, 1453, 1462, 1470, 1470, 1488], "ζ = 1/2*": [19, 29, 43, 49, 57, 61, 69, 76, 88, 97, 103, 105, 112, 122, 123, 131, 138, 143, 146, 155, 156, 162, 164, 175, 179, 185, 192, 208, 210, 235, 713, 714, 718, 720, 753, 754, 755, 756, 811, 812, 816, 818, 1105, 1106, 1109, 1110, 1352, 1368, 1419, 1446, 1465, 1470, 1473, 1486], "ζ = 1": [31, 31, 46, 46, 59, 59, 76, 76, 107, 107, 116, 116, 122, 122, 125, 125, 138, 138, 146, 146, 158, 158, 168, 168, 186, 186, 196, 196, 218, 218, 715, 715, 717, 717, 754, 754, 755, 755, 811, 811, 817, 817, 1107, 1107, 1108, 1108, 1358, 1358, 1431, 1431, 1468, 1468, 1480, 1480]}, "(0, 0, ζ)": {"ζ = 0": [0, 0, 0, 39, 47, 70, 70, 72, 78, 80, 98, 104, 114, 126, 127, 138, 138, 140, 143, 148, 151, 155, 166, 178, 181, 181, 193, 206, 222, 251, 711, 712, 719, 722, 753, 754, 755, 755, 812, 812, 816, 818, 1104, 1106, 1110, 1111, 1356, 1364, 1375, 1414, 1462, 1470, 1477, 1510], "ζ = 1/2*": [29, 31, 54, 54, 61, 61, 72, 86, 91, 97, 107, 109, 111, 116, 125, 126, 134, 136, 149, 152, 155, 168, 168, 170, 182, 186, 201, 204, 212, 234, 713, 713, 718, 719, 754, 754, 754, 755, 813, 815, 815, 815, 1106, 1107, 1109, 1109, 1356, 1366, 1388, 1395, 1460, 1464, 1482, 1526], "ζ = 11/12*": [-19, -10, 43, 51, 62, 63, 80, 82, 103, 110, 110, 116, 124, 124, 128, 132, 145, 153, 154, 154, 155, 161, 176, 182, 182, 185, 192, 195, 217, 220, 715, 716, 717, 717, 752, 752, 755, 755, 811, 811, 818, 818, 1107, 1107, 1108, 1108, 1354, 1359, 1388, 1396, 1449, 1449, 1520, 1531], "ζ = 1": [-18, -18, 46, 46, 63, 63, 82, 82, 106, 106, 113, 113, 124, 124, 131, 131, 150, 150, 154, 154, 158, 158, 179, 179, 184, 184, 193, 193, 218, 218, 716, 716, 717, 717, 752, 752, 755, 755, 811, 811, 818, 818, 1107, 1107, 1108, 1108, 1356, 1356, 1392, 1392, 1448, 1448, 1526, 1526]}}, "density_of_states": {"bin_width_cm-1": 100, "percent_of_modes": [18, 32, 6, 0, 0, 0, 0, 15, 7, 0, 0, 7, 0, 6, 7, 2], "percent_imaginary": 0.4}, "mean_frequency_cm-1": null, "zero_point_energy_meV_per_atom": null, "vibrational_entropy_J_per_K_mol_atoms": null, "isochoric_heat_capacity_J_per_K_mol_atoms": null}, "ground_state": {"method": "r²SCAN", "program": "our DFT code", "energy_above_hull_meV_per_atom": 29, "magnetic_order": "none"}, "notes_on_the_results": {"notes": ["There are imaginary modes at 1 of the 5 wavevectors that were calculated. The lowest calculated mode is 18i cm⁻¹ at the zone-boundary point q = (0, 0, 1). It has 79% of its kinetic energy on O and 13% on Sr. O moves furthest. So the crystal would probably distort at 0 K, unless zero-point motion prevents it. Heat can make such a structure stable, which harmonic phonons can't show.", "The sums over the modes don't count as values, since they need every mode to be real. With every imaginary mode, which is 0.4% of all, taken as a real one of the same size, the sums over the zone give a mean frequency of 533 cm⁻¹, a zero-point energy of 99.1 meV per atom, and at 298 K an entropy of 23.9 and a heat capacity of 15.8 J/(K·mol of atoms). The lowest gap in the spectrum runs from 251 to 711 cm⁻¹.", "The remaining notes are on the crystal's structure and ground state.", "The crystal lies 29 meV per atom above another structure of this formula, a measured one (COD 9011344) in space group Pa-3."]}, "run_times": {"this_property": ["Our DFT code, r²SCAN single point, 29 runs (18 atoms, 48 k-points): 13 to 18 s each on 4 vCPUs (AMD EPYC), summing to 7.6 min.", "Our DFT code, r²SCAN single point, 96 runs (36 atoms, 24 k-points): 7 to 19 s each on 16 vCPUs, summing to 17 min.", "Our DFT code, r²SCAN DFPT permittivity and Born charges with their ground state (18 atoms, 45 k-points, further k-points of its own for the field's response): 10 s on 16 vCPUs (AMD EPYC).", "phonopy, phonon spectrum and thermal properties from given force constants (18 atoms): 7 s on 4 vCPUs (AMD EPYC).", "phonopy, phonon density of states from given force constants (18 atoms): 4 s on 4 vCPUs (AMD EPYC).", "phonopy, phonon dispersion from given force constants (18 atoms): 2 s on 4 vCPUs (AMD EPYC).", "Together these used 5.0 vCPU-hours."]}}